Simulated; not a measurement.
{"formula": "Ti6PdGaN2", "space_group": "Fm-3m", "property": "plasma frequency and Fermi velocity", "method": {"name": "r²SCAN", "program": "The DFT code and BoltzTraP2 26.3.1", "known_error": "In our tests on 28 metals, its plasma frequencies missed the measured ones by 13% in the median and were mostly too high, most of all in the magnets Fe and FeSn, at 1.7 and 2.6 times the measured."}, "notes": ["BoltzTraP2 interpolated the bands from 72 irreducible k-points. The sums over the Fermi surface are at 300 K, without spin–orbit coupling. The plasma frequency is Drude's, unscreened. All electrons are taken to have one mean free path λ, which isn't calculated. Correlations that make electrons heavier are left out.", "These are the figures of the magnetic order that is given, and can change much with that order."], "caution": "The crystal's structure or ground state is in some doubt; see the notes after the results.", "structure": {"cell": {"a": 8.184}, "sites": [["Ti", "24d", 0, 0.25, 0.25], ["Pd", "4a", 0, 0, 0], ["Ga", "4b", 0.5, 0.5, 0.5], ["N", "8c", 0.25, 0.25, 0.25]], "relaxed_in": "r²SCAN", "starting_structure": "a calculated one, made by putting other elements into a structure from the Materials Project or the Crystallography Open Database and relaxing it with the learned potential PET-OMat"}, "values": {"plasma_frequency_eV": 2.28, "rms_fermi_velocity_1e5_m_per_s": 1.82, "resistivity_times_mean_free_path_1e-16_ohm_m2": 20.3, "spin_polarisation_of_current_percent": -22}, "ground_state": {"method": "r²SCAN", "program": "dft", "energy_above_hull_meV_per_atom": 37, "magnetic_order": "ferromagnetic", "kind_of_order_is_decided_in_this_method": false}, "notes_on_the_results": {"notes": ["The mean plasma frequency is 1.42 eV for the majority spin and 1.78 eV for the minority spin, which add in squares. In these sums the two spins have 0.68 and 0.15 states per eV and atom, with root-mean-square velocities of 1.25 and 3.37 × 10⁵ m/s. With one relaxation time, the current's spin polarisation is 22%, in favour of the minority spin.", "The remaining notes are on the crystal's structure and ground state.", "The magnetic order is undecided, since the lowest states are too close to rank with confidence. DFT often gives a metal weak moments that the real one lacks, so this one's may not be real."]}, "run_times": {"this_property": ["r²SCAN single point with band energies (10 atoms, 9×9×9 k-mesh, bands at 29 k-points, spin-polarised): 20 s on 4 vCPUs (AMD EPYC).", "r²SCAN single point with band energies, 2 runs (10 atoms, 9×9×9 k-mesh, spin-polarised): 10 s (bands at 72 k-points) and 21 s (bands at 320 k-points) on 16 vCPUs (AMD EPYC).", "BoltzTraP2, band interpolation and Boltzmann transport, 2 runs (10 atoms, 11 bands): 6 s (29 irreducible k-points) and 6 s (72 irreducible k-points) on 4 vCPUs (AMD EPYC).", "Together these used 10 vCPU-minutes."]}}